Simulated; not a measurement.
{"formula": "Mg3PuN4", "space_group": "P2/c", "property": "refractive index and optical absorption", "method": {"name": "r²SCAN by independent particles, moved to HSE06's gap, without excitons, local fields, phonons or spin–orbit coupling", "program": "dft", "known_error": "We have no test on magnets, and in our tests on 54 other crystals with direct gaps over 1.2 eV, it missed the refractive index measured below the gap by 3% on average."}, "notes": ["Spin–orbit coupling, which is left out, splits a partly filled f shell, and may change the gap and this spectrum markedly.", "The onsets share the error of HSE06's gap. We have no test on such magnets, and in our tests on four magnetic dioxides of actinides HSE06 missed the measured gap by 0.3 eV on average.", "The remaining notes are on the crystal's structure and ground state.", "A partly filled 5f shell has several states in r²SCAN, and a calculation can end in one that is up to 0.1 eV per atom above the lowest, with another gap and another ranking of the magnetic orders.", "r²SCAN puts the filled 5f levels of plutonium too high and the empty ones too low, so the real gap may be much wider than r²SCAN's.", "r²SCAN can choose the wrong magnetic order, or give one to a crystal that really has none."], "caution": "Some of these results are doubtful; see the notes after them.", "structure": {"cell": {"a": 5.541, "b": 6.256, "c": 5.667, "beta": 112.6}, "sites": [["Mg", "2e", 0, 0.1142, 0.25], ["Mg", "2e", 0, 0.631, 0.25], ["Mg", "2f", 0.5, 0.8748, 0.25], ["Pu", "2f", 0.5, 0.3636, 0.25], ["N", "4g", 0.2535, 0.13, 0.0168], ["N", "4g", 0.2662, 0.3912, 0.5112]], "relaxed_in": "r²SCAN", "starting_structure": "a calculated one from the Alexandria database"}, "values": {"refractive_index_at_long_wavelengths": 2.8, "electronic_permittivity": 7.86, "refractive_index_at_589_nm": 3.17, "refractive_index_at_589_nm_by_polarisation": {"along a": 2.6, "along b": 3.29, "perpendicular to the ab plane": 3.56}, "birefringence_at_long_wavelengths": 0.51, "birefringence_at_589_nm": 0.962, "abbe_number": null, "onset_of_direct_absorption_at_1_per_μm_eV": 1.79, "onset_above_band_gap_eV": 0.25, "onset_of_direct_absorption_at_10_per_μm_eV": 1.82, "direct_absorption_at_589_nm_per_μm": 6.8, "efficiency_of_an_ideal_solar_cell_0.5_μm_thick_by_direct_absorption_percent": 22.5}, "ground_state": {"method": "r²SCAN", "program": "dft", "energy_above_hull_meV_per_atom": 43, "magnetic_order": "antiferromagnetic"}, "notes_on_the_results": {"notes": ["Every transition is moved up by 1.26 eV, which makes the least direct gap 1.79 eV, as in HSE06. The band gap in HSE06 is 1.54 eV, and without phonons nothing is absorbed between the two.", "The transition across r²SCAN's least direct gap is weak: its Kane energy 2|p|²/m is 0.18 eV, as a mean over polarisations. The first transition at that point whose mean Kane energy is 1 eV or more lies 2.97 eV higher. But absorption is strong just above that gap, so the transition across the least direct gap doesn't describe the edge.", "Some polarisation reaches 1 per μm at 1.79 eV, and at 2.05 eV all of them do, a spread of 0.26 eV. The first polarisation lies nearly perpendicular to the ab plane and the last along b, 90° apart.", "Up to 9 eV, the mean ε₂, smoothed by 0.1 eV, has peaks of 3.9 at 2.3 eV and 8.1 at 5.7 eV.", "Light of 589 nm lies above the direct gap, so the index there is the real part of a complex one, which we haven't tested and which can change fast with the wavelength. The mean index doesn't rise from 656 nm to 486, where it is 3.21 and 2.75, so it has no Abbe number.", "Sunlight (AM1.5G) offers 27.6 mA/cm² above the band gap of 1.54 eV, of which a film 500 nm thick on a mirror, with no reflection at its front, absorbs 19.8 by direct transitions. With only the radiative loss of a perfect absorber with that gap, a film's efficiency would be 22.5%. That is as uncertain as the absorption near the edge.", "The shift exceeds the gap that it corrects, so the strength of the absorption near the edge is uncertain. Where that absorption is strong, the index is uncertain too, even at long wavelengths. In a magnet one shift for all transitions is crude, and those within an ion's own shell, which colour many such crystals, are missing. With Pu, spin–orbit coupling could lower the edge by anything from almost nothing to about 1.2 eV, and no value from this spectrum is corrected for that. If p, d or f levels of Pu form a band edge, spin–orbit coupling mixes them, which can brighten a weak or forbidden transition, though not one that parity forbids, and can shrink the spread between polarisations. r²SCAN misplaces the f levels of Pu, so the transitions from or to them are unreliable.", "The remaining notes are on the crystal's structure and ground state.", "The crystal lies 43 meV per atom above another structure of this formula, one built by analogy with a form of Ca₃UN₄, in space group I4/mmm.", "The ground state's moments on plutonium are the spins alone, without the orbital moments that spin–orbit coupling brings. The real moments on plutonium, and their order, may be quite different, or they may vanish.", "The ground state's band edges weren't searched for again with spin–orbit coupling, so its gap with that may be too wide."]}, "run_times": {"this_property": ["HSE06 single point with band energies (32 atoms, 20 k-points, bands at 7 k-points, spin-polarised): 11 min on 16 vCPUs (AMD EPYC).", "PBEsol+U single point, 6 runs (32 atoms, 10 k-points, spin-polarised): 17 to 89 s each on 4 vCPUs, summing to 4.0 min.", "PBEsol+U single point, 3 runs (32 atoms, 10 k-points, spin-polarised): 18 to 20 s each on one H100 GPU, summing to 57 s.", "PBEsol+U single point (32 atoms, 10 k-points, spin-polarised): 64 s on 16 vCPUs (AMD EPYC).", "PBEsol+U search for the lowest filling of the orbitals (32 atoms, 10 k-points, spin-polarised, light settings): 4.6 min on 4 vCPUs (Intel Xeon 6975P-C).", "HSE06 single point (32 atoms, 20 k-points, spin-polarised): 12 min on 16 vCPUs (Intel Xeon).", "r²SCAN single point with independent-particle optics, 2 runs (32 atoms, 132 k-points, spin-polarised): 3.0 min (1 k-point for the optics, 88 empty bands) and 81 min (132 empty bands, k·p interpolation between the k-points) on 16 vCPUs (Intel Xeon).", "Together these used 30 vCPU-hours and 57 s of an H100."]}}